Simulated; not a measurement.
{"formula": "La5V3O7S6", "space_group": "Pmmn", "property": "magnetic ground state among collinear orders", "method": {"name": "r²SCAN", "program": "dft", "known_error": "On oxides and halides that come out as metals without a U in our tests, it told rightly whether a magnet has a net moment or is an antiferromagnet in 25 of 44, and gave moments to 32 of 38 that have no magnetic order. Its competing phases and elements may have used one too. Put on one zero, their energies agreed within 0.13 meV per atom in nine of ten, but about one magnetic run in fifty ended in another state."}, "notes": ["The moments are spins alone, and a site's is that within a sphere whose radius is about 0.4 of its atom's shortest bond.", "A label such as V1 counts that element's sites, in the structure's order.", "The polarisation is averaged over about 0.1 eV.", "Without a U, r²SCAN can turn an insulating oxide or halide with moments into a metal.", "r²SCAN can give a metal moments that are too large, or that the real one lacks, and can choose the wrong order."], "caution": "Some of these results are doubtful; see the notes after them.", "structure": {"origin_choice": 2, "cell": {"a": 3.808, "b": 17.972, "c": 10.257}, "sites": [["La", "2a", 0.25, 0.25, 0.2316], ["La", "4e", 0.25, 0.0866, 0.5865], ["La", "4e", 0.25, 0.6344, 0.0287], ["V", "2b", 0.25, 0.75, 0.3127], ["V", "4e", 0.25, 0.0565, 0.2488], ["O", "2b", 0.25, 0.75, 0.902], ["O", "4e", 0.25, 0.1269, 0.1114], ["O", "4e", 0.25, 0.5028, 0.3957], ["O", "4e", 0.25, 0.6506, 0.2892], ["S", "2a", 0.25, 0.25, 0.5403], ["S", "2a", 0.25, 0.25, 0.8581], ["S", "4e", 0.25, 0.013, 0.8505], ["S", "4e", 0.25, 0.6299, 0.6464]], "relaxed_in": "r²SCAN", "starting_structure": "a calculated one from the Open Quantum Materials Database"}, "values": {"magnetic_order": "ferromagnetic", "kind_of_order_is_decided_in_this_method": false, "net_moment_μB_per_formula_unit": 4.0, "magnetisation_T": 0.13, "site_moments_μB": {"V1": 0.75, "V2": 1.1, "O4": -0.05}, "spin_polarisation_at_fermi_level_percent": 100, "whole_band_gap_of_the_insulating_spin_eV": 1.6, "list_of_orders": [{"order": "parallel spins", "energy_meV_per_magnetic_atom": 0}, {"order": "spins opposed in none of the V1–V1 pairs at 3.81 Å, none of the V1–V2 pairs at 5.55 Å, all of the V2–V2 pairs at 5.81 Å and none at 6.95 Å", "energy_meV_per_magnetic_atom": 0.2}, {"order": "spins opposed in none of the V1–V1 pairs at 3.81 Å, half of the V1–V2 pairs at 5.55 Å, none of the V2–V2 pairs at 5.81 Å and none at 6.95 Å", "energy_meV_per_magnetic_atom": 0.6}, {"order": "spins opposed in all of the V1–V1 pairs at 3.81 Å, all of the V1–V2 pairs at 5.55 Å, half of the V2–V2 pairs at 5.81 Å and all at 6.95 Å", "energy_meV_per_magnetic_atom": 24}]}, "ground_state": {"method": "r²SCAN", "program": "dft", "energy_above_hull_meV_per_atom": 0}, "notes_on_the_results": {"notes": ["By their coarse meshes of k-points, the list's energies can be several meV off.", "The magnetic order is undecided, since the lowest states are too close to rank with confidence. One of them has opposed spins and no net moment, and the values are for another.", "This is the lowest state found from 21 collinear starts. The list's distances and energies, per V, are from rougher runs with fewer k-points, on the structure relaxed from parallel spins. With the full k-points, and relaxed only where that promised a gain, the best other state lies 0.3 meV per V higher. The list leaves out further states, from +0.6 up.", "The ground state's Fermi level lies about 0.2 eV above a gap of about 0.8 eV, with 2 electrons between them for every 42 atoms. It is a half-metal, with its gap in the minority spin."]}}